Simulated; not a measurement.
{"formula": "PbSb2O6", "space_group": "P-31m", "property": "spin–orbit splittings at the band edges", "method": {"name": "r²SCAN with spin–orbit coupling", "program": "dft", "known_error": "In our tests on 11 semiconductors with no atom heavier than tellurium, r²SCAN's split-off energies were typically 5% under the measured ones (in Carrier and Wei, arXiv:cond-mat/0403409), while its gaps are usually too narrow, and its spin splittings have had only one test against measurement (Sakano et al., arXiv:1205.3005)."}, "notes": ["The bands, and so the gap, were made self-consistent with spin–orbit coupling, with no atom moved.", "The crystal has an inversion, which with time reversal keeps every level twofold, so no band's spins are split.", "Coordinates of k are in the reciprocal axes of the conventional cell.", "The remaining notes are on the crystal's structure and ground state.", "The gap in r²SCAN is typically 20 to 30% too narrow, by our tests.", "With spin–orbit coupling a gap in r²SCAN is usually too narrow, so it needn't be nearer the real one than the gap without."], "structure": {"cell": {"a": 5.318, "c": 5.409}, "sites": [["Pb", "1a", 0, 0, 0], ["Sb", "2d", "1/3", "2/3", 0.5], ["O", "6k", 0.3792, 0, 0.2959]], "relaxed_in": "r²SCAN", "starting_structure": "a measured one from the Crystallography Open Database"}, "values": {"r²SCAN_gap_without_the_coupling_eV": 2.61, "r²SCAN_gap_with_the_coupling_eV": 2.5, "valence_top_at": "near k = (0.33, 0.33, 0.17)", "conduction_bottom_at": "A", "valence_spin_splitting_meV": 0, "valence_spin_splitting_coefficient_α_eV_Å": 0, "conduction_spin_splitting_meV": 0, "conduction_spin_splitting_coefficient_α_eV_Å": 0}, "measured": ["Measured: band gap 3.54 eV (powder, UV-vis diffuse reflectance).", "Measured: optical gap 3.54 eV (taking the edge as indirect, at an unstated temperature, by diffuse reflectance, on a powder)."], "ground_state": {"method": "r²SCAN", "program": "dft", "energy_above_hull_meV_per_atom": 0, "magnetic_order": "none"}, "notes_on_the_results": {"notes": ["Without the coupling, neither edge is a threefold level that lies clear of the other bands, so no split-off energy is given."]}, "run_times": {"this_property": ["r²SCAN+SOC single point with band energies (9 atoms, 81 k-points, with a search for the band edges over many further k-points): 6 s on 16 vCPUs (AMD EPYC)."]}}